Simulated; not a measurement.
{"formula": "HoAgSn", "space_group": "P6_3mc", "property": "surface energy and work function", "of": {"face": "(1 0 -1 0)", "termination": "AgSn, with 2 Ho at 1.35 Å beneath it as cut"}, "method": {"name": "r²SCAN on a slab", "program": "our DFT code", "known_error": "In our r²SCAN tests, work functions were 0.2 eV too low on average and up to 0.7 (37 faces of 16 crystals), and five elements' mean surface energies within 21% of measurement; compounds' are untested."}, "notes": ["The surface stress is rough: in our test on one face of a metal, it went from 0.8 to 1.9 N/m with the mesh and the thickness.", "The slab is bare and stoichiometric. A learned potential (PET-OMat) chose its cut and starting positions, from which r²SCAN relaxed it. A reconstruction may have been missed, and no other thickness was tried.", "The values leave out spin–orbit coupling.", "The remaining notes are on the crystal's structure and ground state.", "Ho is calculated as trivalent, with its 4f electrons held in the core, so their moment and levels are left out. Its PAW file is pslibrary's, regenerated with an added f projector that was set by agreement with VASP.", "The ground state's values with spin–orbit coupling are our DFT code's without it, plus the changes that VASP finds in r²SCAN, since our DFT code can't add it with our PAW files that hold 4f electrons in the core."], "caution": "The crystal's structure or ground state is in some doubt; see the notes after the results.", "structure": {"cell": {"a": 4.684, "c": 7.384}, "sites": [["Ho", "2a", 0, 0, 0], ["Ag", "2b", "1/3", "2/3", 0.1812], ["Sn", "2b", "1/3", "2/3", 0.7793]], "relaxed_in": "r²SCAN", "starting_structure": "a calculated one from the Materials Project", "slab": {"atoms": 24, "thickness_A": 16.2, "surface_cell": {"a": 4.68, "b": 7.38, "gamma": 90.0}}}, "values": {"surface_energy_J_per_m2": 1.38, "work_function_eV": 4.57, "tensile_surface_stress_averaged_over_directions_N_per_m": 1.4, "outer_atoms_move_out_from_slab_middle_A": {"Ag": -0.03, "Sn": 0.06}}, "ground_state": {"method": "r²SCAN", "program": "our DFT code", "energy_above_hull_meV_per_atom": 0, "magnetic_order_without_4f_moments": "none"}, "notes_on_the_results": {"notes": ["The cut breaks 11.6 Ag–Sn (2.80 Å), 11.6 Ho–Ag (3.02 to 3.59 Å) and 11.6 Ho–Sn (3.16 to 3.40 Å) bonds per nm², for the two new faces together.", "Another cut of this face gives 1.46 J/m².", "The remaining notes are on the crystal's structure and ground state.", "Learned potentials relaxed some other structures of this formula and put them higher, and DFT didn't calculate them, so one may still be lower."]}, "run_times": {"this_property": ["The learned potential PET-OMat, first guess at the structure, which DFT may not use (6 atoms): 12 s on 4 vCPUs (AMD EPYC).", "The learned potential PET-OMat, screening and relaxations of candidate slabs, 3 runs (at most 112 atoms): from 24 s (1 face) to 4.0 min (12 faces) on 16 vCPUs (AMD EPYC), summing to 5.4 min.", "Our DFT code, r²SCAN relaxation in a fixed cell, 6 runs (cell with vacuum): from 15 s (12 atoms, 64 k-points, 4 steps) to 5.0 min (60 atoms, 16 k-points, 6 steps) on 16 vCPUs (AMD EPYC), summing to 11 min.", "Our DFT code, r²SCAN single point, 7 runs: from 34 s (12 atoms, 756 k-points) to 4.2 min (60 atoms, 30 k-points, cell with vacuum) on 16 vCPUs, summing to 11 min.", "Our DFT code, r²SCAN single point, 4 runs: from 21 s (6 atoms, 1,296 k-points) to 85 s (6 atoms, 1,536 k-points) on 4 vCPUs (AMD EPYC), summing to 3.8 min.", "Together these used 7.4 vCPU-hours.", "These runs were for 6 cuts of its faces together."]}}